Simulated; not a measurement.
{"formula": "Sr2IrP", "space_group": "Amm2", "property": "orbital make-up of the electronic states", "method": {"name": "r²SCAN+rVV10, with Löwdin's projections of the states", "program": "our DFT code", "known_error": "In our tests on 61 crystals, our DFT code and VASP agreed within 0.05 eV on a centre and 1 point on a share nine times in ten, but another choice of orbitals often changes a share by 10 to 60% of itself, and typically moves a centre by 0.1 eV, or by 0.3 for an early metal's d and 0.7 for a metal's p."}, "notes": ["Our DFT code projects the states on free atoms' orbitals, made orthogonal by Löwdin's method, and our own script averages over energy, so counts and shares are approximate.", "A shell's centre is the mean energy of the middle 80% of its filled states, over all its element's atoms, and its marks are the means around their 10% and 90% points. Its count includes its share of the bonds, so a formally empty shell has one too.", "Energies are from the Fermi level, and states are counted down to −12 eV, or −17 for P 3p. A shell may have gaps between its marks, so its centre is a mean and needn't be a level. Weight in a distant band can pull a mark far out, and the centre too.", "Densities of states are of both spins, and are converged to about 5%, except beside narrow peaks and in dips. Those at the Fermi level are averaged over about 0.1 eV, so beside a steep edge they take in its tail.", "The rest of the states lies in shells that aren't named, such as most elements' outer s, or in no orbital, as between the atoms. Most metals' empty p shells aren't projected on, so their neighbours' counts and shares take in part of that weight.", "The empty d shell of Sr is projected on for the shares, and not for the counts.", "The d shell of Sr is wide enough to take in part of the neighbours' states, so its weight at the Fermi level can be too high.", "These states are calculated without spin–orbit coupling, which would split Ir 5d."], "values": {"filled_shells": {"Ir 5d": {"electrons_per_atom": 8.6, "centre_eV": -2.47, "lower_mark_eV": -4.6, "upper_mark_eV": -1.1}, "P 3p": {"electrons_per_atom": 4.3, "centre_eV": -3.64, "lower_mark_eV": -5.6, "upper_mark_eV": -1.0}}, "states_at_the_fermi_level_per_eV_per_atom": 0.28, "mean_states_per_eV_per_atom_in_ranges_from_the_fermi_level": {"−1.5 to 0 eV": 0.49, "−0.3 to 0 eV": 0.27, "0 to 0.3 eV": 0.42, "0 to 1.5 eV": 0.62}, "shares_at_the_fermi_level_percent": {"Ir 5d": 33, "Sr 4d": 32, "P 3p": 21, "the rest": 15}, "states_at_the_fermi_level_per_eV_per_atom_of_its_element": {"Sr 4d": 0.18, "Ir 5d": 0.38, "P 3p": 0.23}}, "structure": {"cell": {"a": 4.4, "b": 4.693, "c": 9.983}, "sites": [["Sr", "2a", 0, 0, 0], ["Sr", "2b", 0.5, 0, 0.2981], ["Ir", "2a", 0, 0, 0.6879], ["P", "2b", 0.5, 0, 0.6125]], "relaxed_in": "r²SCAN+rVV10", "starting_structure": "a calculated one from the Alexandria database"}, "ground_state": {"method": "r²SCAN+rVV10", "program": "our DFT code", "energy_above_hull_meV_per_atom": 111, "magnetic_order": "none"}, "notes_on_the_results": {"notes": ["Within 1.5 eV of the Fermi level the density of states, per eV and atom and averaged over about 0.1 eV, is highest (0.94) at +0.85 eV. Within 1.5 eV of the Fermi level it is lowest (0.24) at −0.10 eV."]}, "run_times": {"this_property": ["Our DFT code, r²SCAN+rVV10 single point with density of states, 2 runs (4 atoms, 648 k-points, 3,840-point k-mesh for the density of states): 24 to 27 s each on 16 vCPUs (Intel Xeon).", "Of these, the runs added for the analysis of the shells (methods run: r²SCAN+rVV10) used 6.4 vCPU-minutes.", "Of these, the runs added for the analysis of the Fermi level (methods run: r²SCAN+rVV10) used 7.2 vCPU-minutes.", "A calculation may also rest on runs that weren't added for it."]}}